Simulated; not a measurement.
{"formula": "C12H11Br4NO2", "space_group": "P2_1", "property": "Bader charges", "method": {"name": "r²SCAN+rVV10, with Bader's analysis of the density", "program": "our DFT code", "known_error": "In our tests on over 100 crystals, our DFT code's and VASP's mean charges of an element differed by 0.01 e in the median, and by about 0.3 e at most, in perchlorates, where our DFT code's match a calculation with all the electrons."}, "notes": ["Sites are numbered by element in the order of the structure's list, and are given only where an element's atoms differ by 0.05 e or more.", "A Bader charge is not an oxidation state: in a salt it's usually smaller, and in an alloy it also counts how the atoms share the space.", "Our own script averages the atoms' charges, and gives any maximum of the density on a bond between two like atoms of a non-metal or metalloid to those atoms.", "The remaining notes are on the crystal's structure and ground state.", "In a crystal of molecules, the gap in r²SCAN+rVV10 was typically 35 to 45% narrower than by G₀W₀ in our tests."], "values": {"mean_charges_e": {"C": 0.24, "H": 0.06, "O": -1.09, "N": -1.27, "Br": -0.03}, "charges_of_unlike_sites_e": {"C1": -0.03, "C2": 0.96, "C3": 0.95, "C4": 0.55, "C5": -0.01, "C6": 0.09, "C7": 0.0, "C8": 0.52, "C9": -0.09, "C10": -0.01, "C11": -0.04, "C12": 0.01, "H1": 0.04, "H2": 0.02, "H3": 0.04, "H4": 0.05, "H5": 0.03, "H6": 0.09, "H7": 0.11, "H8": 0.06, "H9": 0.04, "H10": 0.03, "H11": 0.15, "Br1": -0.03, "Br2": -0.06, "Br3": 0.01, "Br4": -0.03}, "mean_basin_volumes_Å3": {"C": 7.8, "H": 6.5, "O": 13.3, "N": 22.4, "Br": 34.2}}, "structure": {"cell": {"a": 6.164, "b": 13.247, "c": 9.092, "beta": 106.71}, "sites": [["C", "2a", 0.006, 0, 0.2611], ["C", "2a", 0.1134, 0.3876, 0.3556], ["C", "2a", 0.1967, 0.0581, 0.2246], ["C", "2a", 0.205, 0.2053, 0.359], ["C", "2a", 0.2494, 0.0206, 0.0825], ["C", "2a", 0.2845, 0.3143, 0.3543], ["C", "2a", 0.3202, 0.7733, 0.4581], ["C", "2a", 0.3751, 0.1276, 0.4586], ["C", "2a", 0.3676, 0.7325, 0.3167], ["C", "2a", 0.3928, 0.6645, 0.4513], ["C", "2a", 0.4632, 0.3469, 0.2774], ["C", "2a", 0.4763, 0.8489, 0.5527], ["H", "2a", 0.0216, 0.5237, 0.6308], ["H", "2a", 0.0456, 0.9196, 0.2685], ["H", "2a", 0.0569, 0.2088, 0.4024], ["H", "2a", 0.0962, 0.0164, -0.0139], ["H", "2a", 0.1507, 0.5109, 0.831], ["H", "2a", 0.1429, 0.7864, 0.4489], ["H", "2a", 0.2621, 0.6074, 0.4385], ["H", "2a", 0.2953, 0.0927, 0.5395], ["H", "2a", 0.3224, 0.9451, 0.1036], ["H", "2a", 0.3701, 0.0709, 0.0533], ["H", "2a", 0.4687, 0.9228, 0.4996], ["O", "2a", 0.1427, 0.1637, 0.2093], ["O", "2a", 0.4004, 0.055, 0.3496], ["N", "2a", 0.0192, 0.9468, 0.6338], ["Br", "2a", 0.1197, 0.714, 0.1338], ["Br", "2a", 0.3619, 0.2737, 0.7341], ["Br", "2a", 0.3926, 0.7518, 0.8218], ["Br", "2a", 0.411, 0.4741, 0.171]], "relaxed_in": "r²SCAN+rVV10", "starting_structure": "a measured one from the Crystallography Open Database"}, "ground_state": {"method": "r²SCAN+rVV10", "program": "our DFT code", "energy_above_hull_meV_per_atom": 377, "magnetic_order": "none"}, "run_times": {"this_property": ["Our DFT code, r²SCAN+rVV10 single point with Bader charges (60 atoms, 60 k-points): 50 s on 16 vCPUs (Intel Xeon)."]}}